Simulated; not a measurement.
{"material": "amorphous La₀.₉Si₀.₁O₁.₅₅ on 4H-SiC", "family": "amorphous insulators on GaN and silicon carbide", "design": {"channel": "4H-SiC", "host": "La", "guest": "Si", "share": 0.1, "nitrogen": 0}, "what": "one periodic stack of amorphous La₀.₉Si₀.₁O₁.₅₅ and 4H-SiC(0001), with two interfaces", "formula": "La30C120H24O63Si123", "method": "Quenched from the melt with the learned potential PET-MAD, and partly relaxed in r²SCAN with the channel's inner planes held. The barriers use this stack's line-up, HSE06 edges for the channel, and dielectric-dependent PBE0 edges for the vibrating glass. The channel is two mirrored halves, whose backs are capped with hydrogen and face each other across a gap.", "check_against_measurements": {"summary": "Barriers for holes were compared with 18 photoemission values from three groups, mostly of simple oxides on GaN. A change of insulator within one group's values was 0.63 eV off, against 1.03 eV for predicting no change, but among the metal oxides alone it was hardly better than predicting no change. Barriers for electrons failed the same check (1.6 eV off, no better than no change), and oxynitrides, the interface's own dipole and the other properties are unchecked.", "properties": {"barrier for holes": {"bar": "missed, with an error in a change of 0.63 eV, where 0.5 was allowed and predicting no change gives 1.03", "least_change_taken_as_resolved": "0.65 eV"}}, "failed": {"barrier for electrons": "an error in a change of 1.63 eV, against a bar of 0.50 and 1.60 for predicting no change"}}, "known_limit": "Against 12 measured cases on GaN and SiC, ten of this method's conduction edges were within about 0.8 eV, as often high as low. MgO's was about 3 eV too low, and that of an oxide of Al and Ti 1.5 eV too high. So a change in the barrier for electrons between insulators was no better than predicting none.", "caveats": ["By our own rule, a cell is partly crystallised if its cations' strongest Bragg peak is over half a perfect crystal's. Glassy ones have 0.15 to 0.4 of it, and some lie between.", "The hybrid's gaps of these glasses can miss those of real films by about 2 eV either way. Silica's is 9.9 eV against a measured 8.9 (Afanas'ev and Stesmans, 2000), and MgO's barriers on GaN are 2.3 eV for holes and 0.1 for electrons, against a measured 1.2 and 2.8 (Supardan and colleagues, 2019)."], "quench_ps": 13.8, "partly_crystallised": false, "strongest_bragg_peak_of_the_cations": 0.447, "barriers_ev": {"electrons": -0.101, "holes": 2.402}, "r2scan_gap_at_one_k_point_ev": 2.037, "largest_force_left_ev_angstrom": 0.103, "structure_from_learned_potential": {"lattice_angstrom": [[9.228, 5.328, 0.0], [-9.228, 5.328, 0.0], [0.0, 0.0, 45.759]], "sites_fractional": [["Si", 0.9948, 0.4964, 0.5995], ["Si", 0.1586, 0.8257, 0.598], ["Si", 0.0068, 0.0005, 0.597], ["Si", 0.1734, 0.3306, 0.5992], ["Si", 0.3238, 0.6597, 0.5989], ["Si", 0.3313, 0.1584, 0.5994], ["Si", 0.5017, 0.5071, 0.5989], ["Si", 0.6715, 0.8365, 0.5984], ["Si", 0.4922, 0.9895, 0.6004], ["Si", 0.6649, 0.3397, 0.601], ["Si", 0.8329, 0.6724, 0.5989], ["Si", 0.84, 0.1661, 0.6009], ["C", 0.161, 0.6614, 0.5848], ["C", 0.3308, 0.9934, 0.5853], ["C", 0.1713, 0.1665, 0.5842], ["C", 0.3332, 0.4999, 0.5849], ["C", 0.4975, 0.8284, 0.5862], ["C", 0.4974, 0.3335, 0.5867], ["C", 0.6671, 0.6692, 0.5846], ["C", 0.8371, 0.0023, 0.5851], ["C", 0.6657, 0.1656, 0.5894], ["C", 0.8307, 0.501, 0.5859], ["C", 0.9986, 0.832, 0.5837], ["C", 0.0028, 0.3322, 0.5865], ["Si", 0.1655, 0.6654, 0.5437], ["Si", 0.3329, 0.9989, 0.544], ["Si", 0.1678, 0.167, 0.5435], ["Si", 0.3332, 0.5, 0.5438], ["Si", 0.4992, 0.8323, 0.5442], ["Si", 0.4995, 0.3335, 0.5445], ["Si", 0.6667, 0.6671, 0.5436], ["Si", 0.834, 0.0008, 0.5438], ["Si", 0.6665, 0.1666, 0.5452], ["Si", 0.8327, 0.5002, 0.5443], ["Si", 0.9996, 0.8328, 0.5432], ["Si", 0.0005, 0.3329, 0.5445], ["C", 0.1667, 0.5, 0.5302], ["C", 0.3333, 0.8333, 0.5302], ["C", 0.1667, 1.0, 0.5302], ["C", 0.3333, 0.3333, 0.5302], ["C", 0.5, 0.6667, 0.5302], ["C", 0.5, 0.1667, 0.5302], ["C", 0.6667, 0.5, 0.5302], ["C", 0.8333, 0.8333, 0.5302], ["C", 0.6667, 1.0, 0.5302], ["C", 0.8333, 0.3333, 0.5302], ["C", 0.0, 0.6667, 0.5302], ["C", 0.0, 0.1667, 0.5302], ["Si", 0.1667, 0.5, 0.4888], ["Si", 0.3333, 0.8333, 0.4888], ["Si", 0.1667, 1.0, 0.4888], ["Si", 0.3333, 0.3333, 0.4888], ["Si", 0.5, 0.6667, 0.4888], ["Si", 0.5, 0.1667, 0.4888], ["Si", 0.6667, 0.5, 0.4888], ["Si", 0.8333, 0.8333, 0.4888], ["Si", 0.6667, 1.0, 0.4888], ["Si", 0.8333, 0.3333, 0.4888], ["Si", 0.0, 0.6667, 0.4888], ["Si", 0.0, 0.1667, 0.4888], ["C", 0.1667, 0.6667, 0.475], ["C", 0.3333, 0.0, 0.475], ["C", 0.1667, 0.1667, 0.475], ["C", 0.3333, 0.5, 0.475], ["C", 0.5, 0.8333, 0.475], ["C", 0.5, 0.3333, 0.475], ["C", 0.6667, 0.6667, 0.475], ["C", 0.8333, 0.0, 0.475], ["C", 0.6667, 0.1667, 0.475], ["C", 0.8333, 0.5, 0.475], ["C", 0.0, 0.8333, 0.475], ["C", 0.0, 0.3333, 0.475], ["Si", 0.1667, 0.6667, 0.4338], ["Si", 0.3333, 0.0, 0.4338], ["Si", 0.1667, 0.1667, 0.4338], ["Si", 0.3333, 0.5, 0.4338], ["Si", 0.5, 0.8333, 0.4338], ["Si", 0.5, 0.3333, 0.4338], ["Si", 0.6667, 0.6667, 0.4338], ["Si", 0.8333, 0.0, 0.4338], ["Si", 0.6667, 0.1667, 0.4338], ["Si", 0.8333, 0.5, 0.4338], ["Si", 0.0, 0.8333, 0.4338], ["Si", 0.0, 0.3333, 0.4338], ["C", 1.0, 0.5, 0.4202], ["C", 0.1667, 0.8333, 0.4202], ["C", 0.0, 0.0, 0.4202], ["C", 0.1667, 0.3333, 0.4202], ["C", 0.3333, 0.6667, 0.4202], ["C", 0.3333, 0.1667, 0.4202], ["C", 0.5, 0.5, 0.4202], ["C", 0.6667, 0.8333, 0.4202], ["C", 0.5, 1.0, 0.4202], ["C", 0.6667, 0.3333, 0.4202], ["C", 0.8333, 0.6667, 0.4202], ["C", 0.8333, 0.1667, 0.4202], ["Si", 1.0, 0.5, 0.3788], ["Si", 0.1667, 0.8333, 0.3788], ["Si", 0.0, 0.0, 0.3788], ["Si", 0.1667, 0.3333, 0.3788], ["Si", 0.3333, 0.6667, 0.3788], ["Si", 0.3333, 0.1667, 0.3788], ["Si", 0.5, 0.5, 0.3788], ["Si", 0.6667, 0.8333, 0.3788], ["Si", 0.5, 1.0, 0.3788], ["Si", 0.6667, 0.3333, 0.3788], ["Si", 0.8333, 0.6667, 0.3788], ["Si", 0.8333, 0.1667, 0.3788], ["C", 0.1667, 0.6667, 0.365], ["C", 0.3333, 0.0, 0.365], ["C", 0.1667, 0.1667, 0.365], ["C", 0.3333, 0.5, 0.365], ["C", 0.5, 0.8333, 0.365], ["C", 0.5, 0.3333, 0.365], ["C", 0.6667, 0.6667, 0.365], ["C", 0.8333, 0.0, 0.365], ["C", 0.6667, 0.1667, 0.365], ["C", 0.8333, 0.5, 0.365], ["C", 0.0, 0.8333, 0.365], ["C", 0.0, 0.3333, 0.365], ["H", 0.1667, 0.6667, 0.3416], ["H", 0.3333, 0.0, 0.3416], ["H", 0.1667, 0.1667, 0.3416], ["H", 0.3333, 0.5, 0.3416], ["H", 0.5, 0.8333, 0.3416], ["H", 0.5, 0.3333, 0.3416], ["H", 0.6667, 0.6667, 0.3416], ["H", 0.8333, 0.0, 0.3416], ["H", 0.6667, 0.1667, 0.3416], ["H", 0.8333, 0.5, 0.3416], ["H", 0.0, 0.8333, 0.3416], ["H", 0.0, 0.3333, 0.3416], ["Si", 0.0013, 0.4984, 0.9988], ["Si", 0.1624, 0.8314, 0.998], ["Si", 0.9984, 0.0002, 0.0019], ["Si", 0.1647, 0.3357, 0.9988], ["Si", 0.3373, 0.6729, 0.9988], ["Si", 0.3287, 0.1646, 0.9994], ["Si", 0.4972, 0.4983, 0.9989], ["Si", 0.6673, 0.8336, 0.0016], ["Si", 0.4972, 0.0087, 0.0009], ["Si", 0.6739, 0.3371, 0.0003], ["Si", 0.8326, 0.6674, 0.0022], ["Si", 0.8268, 0.1623, 0.0001], ["C", 0.1674, 0.6675, 0.0124], ["C", 0.3263, 0.9981, 0.0137], ["C", 0.1647, 0.1686, 0.0131], ["C", 0.3329, 0.5022, 0.0128], ["C", 0.5027, 0.8394, 0.013], ["C", 0.5, 0.3323, 0.0125], ["C", 0.6635, 0.6648, 0.0139], ["C", 0.832, 0.9991, 0.0147], ["C", 0.6665, 0.1693, 0.0148], ["C", 0.8375, 0.5039, 0.014], ["C", 0.9994, 0.8338, 0.0144], ["C", 0.9966, 0.3307, 0.0132], ["Si", 0.1669, 0.6669, 0.0543], ["Si", 0.3316, 0.9994, 0.0549], ["Si", 0.1665, 0.1673, 0.0549], ["Si", 0.333, 0.5003, 0.0545], ["Si", 0.5004, 0.8344, 0.0549], ["Si", 0.4998, 0.3329, 0.0544], ["Si", 0.6656, 0.666, 0.0554], ["Si", 0.8331, 1.0, 0.0557], ["Si", 0.6667, 0.1673, 0.0554], ["Si", 0.8344, 0.5006, 0.0552], ["Si", 0.0006, 0.8334, 0.0554], ["Si", 0.9995, 0.3331, 0.0546], ["C", 0.1667, 0.5, 0.0687], ["C", 0.3333, 0.8333, 0.0687], ["C", 0.1667, 1.0, 0.0687], ["C", 0.3333, 0.3333, 0.0687], ["C", 0.5, 0.6667, 0.0687], ["C", 0.5, 0.1667, 0.0687], ["C", 0.6667, 0.5, 0.0687], ["C", 0.8333, 0.8333, 0.0687], ["C", 0.6667, 1.0, 0.0687], ["C", 0.8333, 0.3333, 0.0687], ["C", 0.0, 0.6667, 0.0687], ["C", 0.0, 0.1667, 0.0687], ["Si", 0.1667, 0.5, 0.11], ["Si", 0.3333, 0.8333, 0.11], ["Si", 0.1667, 1.0, 0.11], ["Si", 0.3333, 0.3333, 0.11], ["Si", 0.5, 0.6667, 0.11], ["Si", 0.5, 0.1667, 0.11], ["Si", 0.6667, 0.5, 0.11], ["Si", 0.8333, 0.8333, 0.11], ["Si", 0.6667, 1.0, 0.11], ["Si", 0.8333, 0.3333, 0.11], ["Si", 0.0, 0.6667, 0.11], ["Si", 0.0, 0.1667, 0.11], ["C", 0.1667, 0.6667, 0.1238], ["C", 0.3333, 0.0, 0.1238], ["C", 0.1667, 0.1667, 0.1238], ["C", 0.3333, 0.5, 0.1238], ["C", 0.5, 0.8333, 0.1238], ["C", 0.5, 0.3333, 0.1238], ["C", 0.6667, 0.6667, 0.1238], ["C", 0.8333, 0.0, 0.1238], ["C", 0.6667, 0.1667, 0.1238], ["C", 0.8333, 0.5, 0.1238], ["C", 0.0, 0.8333, 0.1238], ["C", 0.0, 0.3333, 0.1238], ["Si", 0.1667, 0.6667, 0.1651], ["Si", 0.3333, 0.0, 0.1651], ["Si", 0.1667, 0.1667, 0.1651], ["Si", 0.3333, 0.5, 0.1651], ["Si", 0.5, 0.8333, 0.1651], ["Si", 0.5, 0.3333, 0.1651], ["Si", 0.6667, 0.6667, 0.1651], ["Si", 0.8333, 0.0, 0.1651], ["Si", 0.6667, 0.1667, 0.1651], ["Si", 0.8333, 0.5, 0.1651], ["Si", 0.0, 0.8333, 0.1651], ["Si", 0.0, 0.3333, 0.1651], ["C", 1.0, 0.5, 0.1787], ["C", 0.1667, 0.8333, 0.1787], ["C", 0.0, 0.0, 0.1787], ["C", 0.1667, 0.3333, 0.1787], ["C", 0.3333, 0.6667, 0.1787], ["C", 0.3333, 0.1667, 0.1787], ["C", 0.5, 0.5, 0.1787], ["C", 0.6667, 0.8333, 0.1787], ["C", 0.5, 1.0, 0.1787], ["C", 0.6667, 0.3333, 0.1787], ["C", 0.8333, 0.6667, 0.1787], ["C", 0.8333, 0.1667, 0.1787], ["Si", 1.0, 0.5, 0.2201], ["Si", 0.1667, 0.8333, 0.2201], ["Si", 0.0, 0.0, 0.2201], ["Si", 0.1667, 0.3333, 0.2201], ["Si", 0.3333, 0.6667, 0.2201], ["Si", 0.3333, 0.1667, 0.2201], ["Si", 0.5, 0.5, 0.2201], ["Si", 0.6667, 0.8333, 0.2201], ["Si", 0.5, 1.0, 0.2201], ["Si", 0.6667, 0.3333, 0.2201], ["Si", 0.8333, 0.6667, 0.2201], ["Si", 0.8333, 0.1667, 0.2201], ["C", 0.1667, 0.6667, 0.2339], ["C", 0.3333, 0.0, 0.2339], ["C", 0.1667, 0.1667, 0.2339], ["C", 0.3333, 0.5, 0.2339], ["C", 0.5, 0.8333, 0.2339], ["C", 0.5, 0.3333, 0.2339], ["C", 0.6667, 0.6667, 0.2339], ["C", 0.8333, 0.0, 0.2339], ["C", 0.6667, 0.1667, 0.2339], ["C", 0.8333, 0.5, 0.2339], ["C", 0.0, 0.8333, 0.2339], ["C", 0.0, 0.3333, 0.2339], ["H", 0.1667, 0.6667, 0.2573], ["H", 0.3333, 0.0, 0.2573], ["H", 0.1667, 0.1667, 0.2573], ["H", 0.3333, 0.5, 0.2573], ["H", 0.5, 0.8333, 0.2573], ["H", 0.5, 0.3333, 0.2573], ["H", 0.6667, 0.6667, 0.2573], ["H", 0.8333, 0.0, 0.2573], ["H", 0.6667, 0.1667, 0.2573], ["H", 0.8333, 0.5, 0.2573], ["H", 0.0, 0.8333, 0.2573], ["H", 0.0, 0.3333, 0.2573], ["La", 0.796, 0.9085, 0.873], ["O", 0.1425, 0.8261, 0.9623], ["La", 0.5628, 0.9404, 0.9318], ["O", 0.1092, 0.497, 0.9045], ["O", 0.9793, 0.4861, 0.6353], ["O", 0.8651, 0.5509, 0.7561], ["La", 0.8988, 0.215, 0.7337], ["O", 0.9274, 0.0082, 0.7486], ["O", 0.754, 0.0756, 0.8979], ["O", 0.097, 0.6277, 0.69], ["O", 0.5938, 0.2548, 0.788], ["O", 0.8038, 0.3291, 0.7008], ["O", 0.689, 0.8314, 0.9642], ["O", 0.1193, 0.7921, 0.8944], ["O", 0.2875, 0.5248, 0.8418], ["La", 0.4923, 0.7161, 0.664], ["O", 0.8561, 0.202, 0.7857], ["O", 0.6956, 0.9268, 0.8233], ["O", 0.0368, 0.8371, 0.7157], ["O", 0.6622, 0.3554, 0.6376], ["La", 0.6188, 0.3325, 0.7327], ["O", 0.3169, 0.1613, 0.9636], ["O", 0.665, 0.5411, 0.7081], ["O", 0.978, 0.979, 0.9652], ["O", 0.6745, 0.9682, 0.6933], ["La", 0.1606, 0.0798, 0.732], ["O", 0.591, 0.7854, 0.7381], ["La", 0.1767, 0.998, 0.9247], ["O", 0.1093, 0.4413, 0.7452], ["O", 0.3419, 0.5, 0.6901], ["La", 0.1437, 0.8952, 0.8251], ["O", 0.1633, 0.3409, 0.9631], ["O", 0.0434, 0.6251, 0.8235], ["O", 0.6634, 0.6513, 0.8592], ["O", 0.6994, 0.3526, 0.9652], ["O", 0.8317, 0.6865, 0.9654], ["La", 0.9414, 0.0383, 0.8], ["Si", 0.8354, 0.8323, 0.9521], ["La", 0.4043, 0.3328, 0.6653], ["O", 0.119, 0.1815, 0.9061], ["O", 0.7222, 0.485, 0.8988], ["Si", 0.6153, 0.4937, 0.8739], ["O", 0.8323, 0.6888, 0.6343], ["O", 0.5075, 0.5283, 0.6348], ["O", 0.6856, 0.85, 0.6342], ["O", 0.4536, 0.1622, 0.6936], ["O", 0.4956, 0.4953, 0.9629], ["O", 0.0512, 0.1855, 0.6981], ["La", 0.525, 0.3153, 0.9354], ["O", 0.6067, 0.3905, 0.8461], ["O", 0.8533, 0.1636, 0.6377], ["La", 0.8026, 0.7407, 0.7443], ["O", 0.1404, 0.8089, 0.6333], ["O", 0.6096, 0.0492, 0.7418], ["La", 0.2747, 0.9136, 0.6698], ["O", 0.3312, 0.1393, 0.6352], ["La", 0.1146, 0.4587, 0.8006], ["La", 0.892, 0.9879, 0.6666], ["O", 0.455, 0.4216, 0.8903], ["La", 0.5115, 0.6737, 0.8173], ["Si", 0.5635, 0.9061, 0.7215], ["La", 0.9608, 0.6095, 0.9261], ["La", 0.3371, 0.5294, 0.9294], ["La", 0.6577, 0.1664, 0.6638], ["O", 0.3921, 0.9236, 0.8348], ["La", 0.6035, 0.0468, 0.7925], ["O", 0.3608, 0.6932, 0.9635], ["O", 0.3196, 0.1416, 0.8433], ["La", 0.3857, 0.5309, 0.7405], ["O", 0.8067, 0.137, 0.965], ["O", 0.0005, 0.4912, 0.9633], ["O", 0.3971, 0.8258, 0.7091], ["O", 0.3369, 0.6393, 0.7817], ["O", 0.1942, 0.3285, 0.6348], ["O", 0.1953, 0.0315, 0.782], ["La", 0.8654, 0.571, 0.6694], ["La", 0.3871, 0.2739, 0.7966], ["La", 0.7946, 0.5394, 0.8064], ["O", 0.5649, 0.5397, 0.7846], ["La", 0.9665, 0.2573, 0.9283], ["La", 0.5156, 0.135, 0.8615], ["La", 0.108, 0.6612, 0.7365], ["O", 0.4915, 0.0313, 0.9662], ["O", 0.8823, 0.7803, 0.7957], ["O", 0.4754, 0.9664, 0.6371], ["O", 0.0105, 0.0064, 0.8482], ["O", 0.4325, 0.093, 0.9062], ["O", 0.3743, 0.3013, 0.7446], ["La", 0.1053, 0.4207, 0.6686], ["O", 0.1577, 0.2683, 0.8092], ["O", 0.8631, 0.8352, 0.9179], ["La", 0.2417, 0.6892, 0.87], ["O", 0.3029, 0.6456, 0.6349], ["La", 0.2135, 0.2709, 0.8615], ["O", 0.0274, 0.0055, 0.6321], ["O", 0.4382, 0.7441, 0.8998]]}, "structure_after_r2scan": {"lattice_angstrom": [[9.228, 5.328, 0.0], [-9.228, 5.328, 0.0], [0.0, 0.0, 45.759]], "sites_fractional": [["Si", 0.9961, 0.4965, 0.5993], ["Si", 0.1597, 0.8264, 0.5979], ["Si", 0.0068, 0.0, 0.5968], ["Si", 0.1733, 0.3308, 0.5988], ["Si", 0.3254, 0.6605, 0.5987], ["Si", 0.3312, 0.159, 0.5992], ["Si", 0.502, 0.5071, 0.5985], ["Si", 0.672, 0.836, 0.5982], ["Si", 0.4932, 0.9903, 0.6003], ["Si", 0.6654, 0.34, 0.6007], ["Si", 0.8335, 0.6718, 0.5986], ["Si", 0.8404, 0.1661, 0.6006], ["C", 0.1622, 0.6621, 0.5848], ["C", 0.3315, 0.9941, 0.5853], ["C", 0.1709, 0.1663, 0.5841], ["C", 0.3335, 0.5, 0.5846], ["C", 0.4987, 0.8292, 0.5861], ["C", 0.4978, 0.3336, 0.5865], ["C", 0.6679, 0.6689, 0.5843], ["C", 0.8373, 0.0019, 0.5849], ["C", 0.6662, 0.166, 0.5892], ["C", 0.8319, 0.501, 0.5858], ["C", 0.9994, 0.8319, 0.5836], ["C", 0.0031, 0.3323, 0.5862], ["Si", 0.1656, 0.6654, 0.5438], ["Si", 0.3329, 0.9987, 0.544], ["Si", 0.1678, 0.1669, 0.5435], ["Si", 0.3332, 0.5, 0.5438], ["Si", 0.4993, 0.8322, 0.5443], ["Si", 0.4995, 0.3335, 0.5445], ["Si", 0.6668, 0.6671, 0.5436], ["Si", 0.8342, 0.0006, 0.5438], ["Si", 0.6665, 0.1666, 0.5452], ["Si", 0.8329, 0.5003, 0.5443], ["Si", 0.9997, 0.8327, 0.5432], ["Si", 0.0007, 0.333, 0.5444], ["C", 0.1667, 0.5, 0.5302], ["C", 0.3333, 0.8333, 0.5302], ["C", 0.1667, 1.0, 0.5302], ["C", 0.3333, 0.3333, 0.5302], ["C", 0.5, 0.6667, 0.5302], ["C", 0.5, 0.1667, 0.5302], ["C", 0.6667, 0.5, 0.5302], ["C", 0.8333, 0.8333, 0.5302], ["C", 0.6667, 1.0, 0.5302], ["C", 0.8333, 0.3333, 0.5302], ["C", 0.0, 0.6667, 0.5302], ["C", 0.0, 0.1667, 0.5302], ["Si", 0.1667, 0.5, 0.4888], ["Si", 0.3333, 0.8333, 0.4888], ["Si", 0.1667, 1.0, 0.4888], ["Si", 0.3333, 0.3333, 0.4888], ["Si", 0.5, 0.6667, 0.4888], ["Si", 0.5, 0.1667, 0.4888], ["Si", 0.6667, 0.5, 0.4888], ["Si", 0.8333, 0.8333, 0.4888], ["Si", 0.6667, 1.0, 0.4888], ["Si", 0.8333, 0.3333, 0.4888], ["Si", 0.0, 0.6667, 0.4888], ["Si", 0.0, 0.1667, 0.4888], ["C", 0.1667, 0.6667, 0.475], ["C", 0.3333, 0.0, 0.475], ["C", 0.1667, 0.1667, 0.475], ["C", 0.3333, 0.5, 0.475], ["C", 0.5, 0.8333, 0.475], ["C", 0.5, 0.3333, 0.475], ["C", 0.6667, 0.6667, 0.475], ["C", 0.8333, 0.0, 0.475], ["C", 0.6667, 0.1667, 0.475], ["C", 0.8333, 0.5, 0.475], ["C", 0.0, 0.8333, 0.475], ["C", 0.0, 0.3333, 0.475], ["Si", 0.1667, 0.6667, 0.4338], ["Si", 0.3333, 0.0, 0.4338], ["Si", 0.1667, 0.1667, 0.4338], ["Si", 0.3333, 0.5, 0.4338], ["Si", 0.5, 0.8333, 0.4338], ["Si", 0.5, 0.3333, 0.4338], ["Si", 0.6667, 0.6667, 0.4338], ["Si", 0.8333, 0.0, 0.4338], ["Si", 0.6667, 0.1667, 0.4338], ["Si", 0.8333, 0.5, 0.4338], ["Si", 0.0, 0.8333, 0.4338], ["Si", 0.0, 0.3333, 0.4338], ["C", 1.0, 0.5, 0.4202], ["C", 0.1667, 0.8333, 0.4202], ["C", 0.0, 0.0, 0.4202], ["C", 0.1667, 0.3333, 0.4202], ["C", 0.3333, 0.6667, 0.4202], ["C", 0.3333, 0.1667, 0.4202], ["C", 0.5, 0.5, 0.4202], ["C", 0.6667, 0.8333, 0.4202], ["C", 0.5, 1.0, 0.4202], ["C", 0.6667, 0.3333, 0.4202], ["C", 0.8333, 0.6667, 0.4202], ["C", 0.8333, 0.1667, 0.4202], ["Si", 1.0, 0.5, 0.3788], ["Si", 0.1667, 0.8333, 0.3788], ["Si", 0.0, 0.0, 0.3788], ["Si", 0.1667, 0.3333, 0.3788], ["Si", 0.3333, 0.6667, 0.3788], ["Si", 0.3333, 0.1667, 0.3788], ["Si", 0.5, 0.5, 0.3788], ["Si", 0.6667, 0.8333, 0.3788], ["Si", 0.5, 1.0, 0.3788], ["Si", 0.6667, 0.3333, 0.3788], ["Si", 0.8333, 0.6667, 0.3788], ["Si", 0.8333, 0.1667, 0.3788], ["C", 0.1667, 0.6667, 0.365], ["C", 0.3333, 0.0, 0.365], ["C", 0.1667, 0.1667, 0.365], ["C", 0.3333, 0.5, 0.365], ["C", 0.5, 0.8333, 0.365], ["C", 0.5, 0.3333, 0.365], ["C", 0.6667, 0.6667, 0.365], ["C", 0.8333, 0.0, 0.365], ["C", 0.6667, 0.1667, 0.365], ["C", 0.8333, 0.5, 0.365], ["C", 0.0, 0.8333, 0.365], ["C", 0.0, 0.3333, 0.365], ["H", 0.1667, 0.6667, 0.3416], ["H", 0.3333, 0.0, 0.3416], ["H", 0.1667, 0.1667, 0.3416], ["H", 0.3333, 0.5, 0.3416], ["H", 0.5, 0.8333, 0.3416], ["H", 0.5, 0.3333, 0.3416], ["H", 0.6667, 0.6667, 0.3416], ["H", 0.8333, 0.0, 0.3416], ["H", 0.6667, 0.1667, 0.3416], ["H", 0.8333, 0.5, 0.3416], ["H", 0.0, 0.8333, 0.3416], ["H", 0.0, 0.3333, 0.3416], ["Si", 0.0007, 0.4973, 0.9988], ["Si", 0.1615, 0.8304, 0.9981], ["Si", 0.9982, 0.9995, 0.002], ["Si", 0.1644, 0.3348, 0.9986], ["Si", 0.3367, 0.6724, 0.9988], ["Si", 0.329, 0.1641, 0.9992], ["Si", 0.4972, 0.4981, 0.9989], ["Si", 0.667, 0.833, 0.0016], ["Si", 0.4967, 0.0075, 0.0007], ["Si", 0.6735, 0.3364, 0.0002], ["Si", 0.8321, 0.6667, 0.0023], ["Si", 0.8263, 0.1614, 0.9999], ["C", 0.167, 0.6668, 0.0123], ["C", 0.3263, 0.9975, 0.0136], ["C", 0.1649, 0.168, 0.013], ["C", 0.3325, 0.5017, 0.0126], ["C", 0.5023, 0.8386, 0.013], ["C", 0.4999, 0.3321, 0.0124], ["C", 0.6632, 0.6644, 0.014], ["C", 0.832, 0.9987, 0.0146], ["C", 0.6662, 0.1685, 0.0145], ["C", 0.837, 0.5032, 0.0139], ["C", 0.999, 0.8333, 0.0144], ["C", 0.9964, 0.3299, 0.013], ["Si", 0.1668, 0.6667, 0.0542], ["Si", 0.3314, 0.9992, 0.0548], ["Si", 0.1663, 0.167, 0.0547], ["Si", 0.3328, 0.5001, 0.0543], ["Si", 0.5005, 0.8344, 0.0548], ["Si", 0.4998, 0.3327, 0.0544], ["Si", 0.6654, 0.6657, 0.0553], ["Si", 0.833, 1.0, 0.0555], ["Si", 0.6667, 0.1672, 0.0552], ["Si", 0.8344, 0.5005, 0.0551], ["Si", 0.0005, 0.8333, 0.0554], ["Si", 0.9993, 0.3327, 0.0545], ["C", 0.1667, 0.5, 0.0687], ["C", 0.3333, 0.8333, 0.0687], ["C", 0.1667, 1.0, 0.0687], ["C", 0.3333, 0.3333, 0.0687], ["C", 0.5, 0.6667, 0.0687], ["C", 0.5, 0.1667, 0.0687], ["C", 0.6667, 0.5, 0.0687], ["C", 0.8333, 0.8333, 0.0687], ["C", 0.6667, 1.0, 0.0687], ["C", 0.8333, 0.3333, 0.0687], ["C", 0.0, 0.6667, 0.0687], ["C", 0.0, 0.1667, 0.0687], ["Si", 0.1667, 0.5, 0.11], ["Si", 0.3333, 0.8333, 0.11], ["Si", 0.1667, 1.0, 0.11], ["Si", 0.3333, 0.3333, 0.11], ["Si", 0.5, 0.6667, 0.11], ["Si", 0.5, 0.1667, 0.11], ["Si", 0.6667, 0.5, 0.11], ["Si", 0.8333, 0.8333, 0.11], ["Si", 0.6667, 1.0, 0.11], ["Si", 0.8333, 0.3333, 0.11], ["Si", 0.0, 0.6667, 0.11], ["Si", 0.0, 0.1667, 0.11], ["C", 0.1667, 0.6667, 0.1238], ["C", 0.3333, 0.0, 0.1238], ["C", 0.1667, 0.1667, 0.1238], ["C", 0.3333, 0.5, 0.1238], ["C", 0.5, 0.8333, 0.1238], ["C", 0.5, 0.3333, 0.1238], ["C", 0.6667, 0.6667, 0.1238], ["C", 0.8333, 0.0, 0.1238], ["C", 0.6667, 0.1667, 0.1238], ["C", 0.8333, 0.5, 0.1238], ["C", 0.0, 0.8333, 0.1238], ["C", 0.0, 0.3333, 0.1238], ["Si", 0.1667, 0.6667, 0.1651], ["Si", 0.3333, 0.0, 0.1651], ["Si", 0.1667, 0.1667, 0.1651], ["Si", 0.3333, 0.5, 0.1651], ["Si", 0.5, 0.8333, 0.1651], ["Si", 0.5, 0.3333, 0.1651], ["Si", 0.6667, 0.6667, 0.1651], ["Si", 0.8333, 0.0, 0.1651], ["Si", 0.6667, 0.1667, 0.1651], ["Si", 0.8333, 0.5, 0.1651], ["Si", 0.0, 0.8333, 0.1651], ["Si", 0.0, 0.3333, 0.1651], ["C", 1.0, 0.5, 0.1787], ["C", 0.1667, 0.8333, 0.1787], ["C", 0.0, 0.0, 0.1787], ["C", 0.1667, 0.3333, 0.1787], ["C", 0.3333, 0.6667, 0.1787], ["C", 0.3333, 0.1667, 0.1787], ["C", 0.5, 0.5, 0.1787], ["C", 0.6667, 0.8333, 0.1787], ["C", 0.5, 1.0, 0.1787], ["C", 0.6667, 0.3333, 0.1787], ["C", 0.8333, 0.6667, 0.1787], ["C", 0.8333, 0.1667, 0.1787], ["Si", 1.0, 0.5, 0.2201], ["Si", 0.1667, 0.8333, 0.2201], ["Si", 0.0, 0.0, 0.2201], ["Si", 0.1667, 0.3333, 0.2201], ["Si", 0.3333, 0.6667, 0.2201], ["Si", 0.3333, 0.1667, 0.2201], ["Si", 0.5, 0.5, 0.2201], ["Si", 0.6667, 0.8333, 0.2201], ["Si", 0.5, 1.0, 0.2201], ["Si", 0.6667, 0.3333, 0.2201], ["Si", 0.8333, 0.6667, 0.2201], ["Si", 0.8333, 0.1667, 0.2201], ["C", 0.1667, 0.6667, 0.2339], ["C", 0.3333, 0.0, 0.2339], ["C", 0.1667, 0.1667, 0.2339], ["C", 0.3333, 0.5, 0.2339], ["C", 0.5, 0.8333, 0.2339], ["C", 0.5, 0.3333, 0.2339], ["C", 0.6667, 0.6667, 0.2339], ["C", 0.8333, 0.0, 0.2339], ["C", 0.6667, 0.1667, 0.2339], ["C", 0.8333, 0.5, 0.2339], ["C", 0.0, 0.8333, 0.2339], ["C", 0.0, 0.3333, 0.2339], ["H", 0.1667, 0.6667, 0.2573], ["H", 0.3333, 0.0, 0.2573], ["H", 0.1667, 0.1667, 0.2573], ["H", 0.3333, 0.5, 0.2573], ["H", 0.5, 0.8333, 0.2573], ["H", 0.5, 0.3333, 0.2573], ["H", 0.6667, 0.6667, 0.2573], ["H", 0.8333, 0.0, 0.2573], ["H", 0.6667, 0.1667, 0.2573], ["H", 0.8333, 0.5, 0.2573], ["H", 0.0, 0.8333, 0.2573], ["H", 0.0, 0.3333, 0.2573], ["La", 0.804, 0.91, 0.8732], ["O", 0.14, 0.8233, 0.9623], ["La", 0.5639, 0.9395, 0.9321], ["O", 0.1093, 0.4935, 0.9043], ["O", 0.981, 0.4839, 0.6351], ["O", 0.8731, 0.5562, 0.7558], ["La", 0.9062, 0.219, 0.7338], ["O", 0.938, 0.0151, 0.7484], ["O", 0.7534, 0.0735, 0.8969], ["O", 0.1077, 0.6347, 0.6896], ["O", 0.6046, 0.2667, 0.786], ["O", 0.8124, 0.3315, 0.6998], ["O", 0.6888, 0.8303, 0.9639], ["O", 0.1191, 0.7902, 0.8949], ["O", 0.2869, 0.524, 0.8416], ["La", 0.4954, 0.7181, 0.6639], ["O", 0.8676, 0.2125, 0.7861], ["O", 0.7031, 0.9308, 0.8227], ["O", 0.0453, 0.8459, 0.7136], ["O", 0.6627, 0.3566, 0.6372], ["La", 0.6285, 0.3393, 0.7322], ["O", 0.3185, 0.1616, 0.9634], ["O", 0.6785, 0.5465, 0.7071], ["O", 0.9775, 0.9779, 0.9651], ["O", 0.6802, 0.9746, 0.6928], ["La", 0.1709, 0.0874, 0.7317], ["O", 0.6014, 0.7857, 0.736], ["La", 0.1784, 0.9964, 0.9255], ["O", 0.1177, 0.4468, 0.7442], ["O", 0.3495, 0.5026, 0.6902], ["La", 0.154, 0.8988, 0.8239], ["O", 0.1635, 0.3396, 0.9628], ["O", 0.0481, 0.627, 0.8228], ["O", 0.672, 0.6498, 0.8581], ["O", 0.6989, 0.3526, 0.9649], ["O", 0.8309, 0.6852, 0.9654], ["La", 0.9478, 0.0423, 0.7999], ["Si", 0.8351, 0.8309, 0.9522], ["La", 0.4111, 0.336, 0.6647], ["O", 0.117, 0.1781, 0.905], ["O", 0.7259, 0.4834, 0.8987], ["Si", 0.6213, 0.4917, 0.8733], ["O", 0.8327, 0.6868, 0.634], ["O", 0.5079, 0.5297, 0.6342], ["O", 0.6867, 0.85, 0.634], ["O", 0.4578, 0.1666, 0.6934], ["O", 0.4962, 0.4959, 0.9628], ["O", 0.0562, 0.19, 0.6975], ["La", 0.5268, 0.3176, 0.9355], ["O", 0.6154, 0.3881, 0.8457], ["O", 0.854, 0.1634, 0.6372], ["La", 0.8147, 0.7477, 0.7438], ["O", 0.1418, 0.8097, 0.6333], ["O", 0.6195, 0.0486, 0.7429], ["La", 0.276, 0.9131, 0.6697], ["O", 0.3327, 0.142, 0.635], ["La", 0.1194, 0.4621, 0.8003], ["La", 0.8943, 0.9898, 0.6661], ["O", 0.4592, 0.4207, 0.889], ["La", 0.5138, 0.6791, 0.8182], ["Si", 0.5722, 0.9093, 0.7214], ["La", 0.9607, 0.6086, 0.9271], ["La", 0.3381, 0.5306, 0.9299], ["La", 0.6617, 0.169, 0.6631], ["O", 0.3968, 0.9226, 0.834], ["La", 0.6152, 0.0604, 0.7934], ["O", 0.3604, 0.6929, 0.9633], ["O", 0.3256, 0.1426, 0.8427], ["La", 0.3932, 0.5373, 0.7408], ["O", 0.8068, 0.1364, 0.9646], ["O", 0.9998, 0.4885, 0.9632], ["O", 0.4048, 0.83, 0.7096], ["O", 0.342, 0.6423, 0.7818], ["O", 0.1939, 0.3289, 0.6344], ["O", 0.2104, 0.0358, 0.781], ["La", 0.8722, 0.5749, 0.669], ["La", 0.3962, 0.2794, 0.7966], ["La", 0.7997, 0.5464, 0.8065], ["O", 0.5723, 0.5477, 0.7855], ["La", 0.9672, 0.2554, 0.9285], ["La", 0.5181, 0.1312, 0.8626], ["La", 0.1177, 0.667, 0.7361], ["O", 0.4903, 0.028, 0.9658], ["O", 0.8955, 0.7873, 0.7944], ["O", 0.4772, 0.9682, 0.6369], ["O", 0.0164, 0.009, 0.8474], ["O", 0.4314, 0.0919, 0.9066], ["O", 0.3823, 0.3093, 0.7446], ["La", 0.1118, 0.4232, 0.6686], ["O", 0.1653, 0.2718, 0.8079], ["O", 0.8617, 0.8324, 0.918], ["La", 0.2384, 0.6861, 0.8705], ["O", 0.3073, 0.6484, 0.6348], ["La", 0.2174, 0.2704, 0.8615], ["O", 0.0279, 0.0042, 0.6319], ["O", 0.4374, 0.7435, 0.8995]]}, "definitions": "The barrier for holes is the channel's valence edge less the insulator's, and that for electrons is the insulator's conduction edge less the channel's. By our own rule, the glass's valence edge passes over one filled level for every 20 anions, which in oxides usually puts it 0.2 to 0.7 eV under the highest, and with nitrogen can put it further. Its conduction edge passes over up to as many empty levels that are spread over fewer than ten atoms.", "run_times": ["r²SCAN and HSE06 on the channel's crystal (8 atoms): 8 s on 16 vCPUs (Intel Xeon).", "melt, quench and vibrations of the glass with PET-MAD, 6 runs (97 atoms): 786 to 857 s each on 4 vCPUs (Intel Xeon).", "r²SCAN relaxation of the glass in the DFT code, 6 runs (97 atoms): 129 to 767 s each on 16 vCPUs (AMD EPYC, Intel Xeon).", "levels of the glass in the DFT code, once with HSE06 and twice with dielectric-dependent PBE0, 6 runs (97 atoms): 252 to 488 s each on 16 vCPUs (AMD EPYC, Intel Xeon).", "melt and quench of the insulator on the channel with PET-MAD, 10 runs (264 atoms): 688 to 2,814 s each on 16 vCPUs (AMD EPYC, Intel Xeon).", "r²SCAN relaxation of the stack in the DFT code, 10 runs (360 atoms): 209 to 677 s each on 16 vCPUs (Intel Xeon)."]}